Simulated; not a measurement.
{"formula": "La2Pt3ZnP4", "space_group": "P-4m2", "property": "relaxed structure and formation energy", "method": {"name": "r²SCAN", "program": "our DFT code", "known_error": "On compounds other than oxides and halides in our tests, it missed measured formation enthalpies by 0.06 eV per atom and volumes by 1.6% on average. Its competing phases and elements may have used any of our builds. Put on one zero, their energies agreed within 0.13 meV per atom in nine of ten, but about one magnetic run in fifty ended in another state."}, "notes": ["A learned potential took the relaxation's first steps, and DFT finished it. No distortion of lower symmetry was looked for, except any that an order of spins or orbitals brings, so the crystal may be unstable against one.", "The values with spin–orbit coupling rest on a further run, with no atom moved. All the others leave it out. In our tests on six compounds, our DFT code and VASP differed by 0.01 eV per atom on average in the coupling's effect on the formation energy.", "The hull is built from a list of measured and predicted phases of these elements, in the same method. Most of those were relaxed by a learned potential and then loosely by DFT, which in a few left the potential's cell as it was.", "In our tests the cohesive energies of 22 transition metals missed by 0.4 eV per atom on average, and a compound carries its elements' errors in proportion.", "The states at the Fermi level are averaged over about 0.1 eV.", "A label such as Pt1 counts that element's sites, in the structure's order.", "Our list of phases has no other structure of this formula, so none was compared."], "values": {"formation_energy_eV_per_atom": -1.064, "energy_above_hull_meV_per_atom": 132, "cohesive_energy_eV_per_atom": 5.06, "band_gap_eV": 0.0, "states_at_fermi_level_per_eV_per_atom": 0.21, "unenhanced_sommerfeld_coefficient_mJ_per_K2_per_mol_of_atoms": 0.5, "density_g_per_cm3": 9.65, "volume_Å3_per_atom": 18.11, "magnetic_order": "none", "formation_energy_with_spin_orbit_eV_per_atom": -1.054, "band_gap_with_spin_orbit_eV": 0.0, "states_at_fermi_level_with_spin_orbit_per_eV_per_atom": 0.2, "dimensions_of_bonding": 3, "is_polar": false, "nearest_neighbours_Å": {"Pt–P": 2.42, "Zn–P": 2.51, "La–P": 3.19}, "neighbours": {"La": "8 P (4 at 3.19 and 4 at 3.31 Å), 7 Pt (2 at 3.25, 4 at 3.35 and 1 at 3.36 Å) and 2 Zn at 3.25 Å [1 more P at 3.63 Å]", "Pt1": "4 P at 2.51 Å, 4 Zn at 3.10 Å and 4 La at 3.25 Å [PtP₄ tetrahedron, angles 104 to 121°]", "Pt2": "5 P (4 at 2.42 and 1 at 2.46 Å) and 5 La (4 at 3.35 and 1 at 3.36 Å) [distorted PtP₅ square pyramid]", "Zn": "4 P at 2.51 Å, 4 Pt at 3.10 Å and 4 La at 3.25 Å [ZnP₄ tetrahedron, angles 104 to 121°]", "P1 and P2": "4 Pt at 2.42 Å and 4 La at 3.19 Å", "P3": "3 Pt (1 at 2.46 and 2 at 2.51 Å), 2 Zn at 2.51 Å and 4 La at 3.31 Å"}, "shortest_distances_of_other_pairs_Å": {"Pt–Pt": 3.72}, "lowest_mixture_of_other_formulas": [{"formula": "LaPtP", "space_group": "P6_3/mmc", "share_of_atoms": 0.425, "formation_energy_eV_per_atom": -1.553, "structure_is_from": "the Materials Project"}, {"formula": "PtP2", "space_group": "Pa-3", "share_of_atoms": 0.3, "formation_energy_eV_per_atom": -0.794, "structure_is_from": "the Materials Project"}, {"formula": "Pt7Zn12", "space_group": "Pbam", "share_of_atoms": 0.158, "formation_energy_eV_per_atom": -0.542, "structure_is_from": "the Materials Project"}, {"formula": "LaP", "space_group": "Fm-3m", "share_of_atoms": 0.117, "formation_energy_eV_per_atom": -1.823, "structure_is_from": "the Materials Project"}], "energy_above_that_mixture_meV_per_atom": 132}, "structure": {"cell": {"a": 4.379, "c": 9.445}, "sites": [["La", "2g", 0, 0.5, 0.2539], ["Pt", "1a", 0, 0, 0], ["Pt", "2g", 0, 0.5, 0.6095], ["Zn", "1b", 0.5, 0.5, 0], ["P", "1c", 0.5, 0.5, 0.5], ["P", "1d", 0, 0, 0.5], ["P", "2g", 0, 0.5, 0.8695]], "relaxed_in": "r²SCAN", "before_relaxation": {"source": "a calculated one from the Alexandria database", "space_group": "P-4m2", "cell": {"a": 4.389, "c": 9.498}, "sites": [["La", "2g", 0, 0.5, 0.2549], ["Pt", "1a", 0, 0, 0], ["Pt", "2g", 0, 0.5, 0.6114], ["Zn", "1b", 0.5, 0.5, 0], ["P", "1c", 0.5, 0.5, 0.5], ["P", "1d", 0, 0, 0.5], ["P", "2g", 0, 0.5, 0.8688]]}}, "notes_on_the_results": {"notes": ["Through its 8 P, La shares faces with 4 La and 5 Pt, edges with 4 La, 2 Pt and 2 Zn, and corners with 4 La, 8 Pt and 4 Zn. Through its 4 P, Pt1 shares edges with 4 La and 4 Zn, and corners with 8 La and 8 Pt (Pt–P–Pt 119 to 121°). Through its 5 P, Pt2 shares faces with 5 La, edges with 4 Pt, and corners with 4 La, 6 Pt (Pt–P–Pt 119 to 129°) and 2 Zn. Through its 4 P, Zn shares edges with 4 La and 4 Pt, and corners with 8 La, 4 Pt and 4 Zn (Zn–P–Zn 121°).", "The formation energy is relative to double hcp La, fcc Pt, hcp Zn and black P (measured enthalpies usually start from red P or else from white P, which lies higher).", "No lower state came from starting with parallel spins.", "It has no gap, as the valence and conduction bands overlap, by at least 0.67 eV.", "With spin–orbit coupling it has no gap, as the valence and conduction bands overlap by at least 0.42 eV. Without it there is none, as they overlap by at least 0.67 eV. The two overlaps come from different k-points, so a change in them needn't all be the coupling's."]}, "run_times": {"relaxation_and_ground_state": ["The learned potential PET-MAD, first guess at the structure, which DFT may not use (10 atoms): 11 s on 4 vCPUs (AMD EPYC).", "Our DFT code, r²SCAN single point, 5 runs (10 atoms): from 13 s (192 k-points, light settings) to 30 s (486 k-points) on 4 vCPUs (Intel Xeon), summing to 2.0 min.", "Our DFT code, r²SCAN relaxation (10 atoms, 196 k-points, 5 steps): 30 s on 4 vCPUs (Intel Xeon).", "Our DFT code, r²SCAN single point with band energies, 2 runs (10 atoms, 294 k-points): 11 s (bands at 126 k-points) and 26 s (bands at 404 k-points) on 16 vCPUs.", "Our DFT code, r²SCAN single point with band energies, 2 runs (10 atoms, 294 k-points): 21 s (bands at 22 k-points) and 21 s (bands at 12 k-points) on 4 vCPUs (Intel Xeon).", "Our DFT code, r²SCAN single point with density of states (10 atoms, 147 k-points, 1,176-point k-mesh for the density of states): 27 s on 4 vCPUs (Intel Xeon).", "Our DFT code, r²SCAN+SOC single point with density of states (10 atoms, 147 k-points, 1,176-point k-mesh for the density of states): 18 s on 16 vCPUs (AMD EPYC).", "Our DFT code, r²SCAN+SOC single point with band energies (10 atoms, 147 k-points, bands at 12 k-points): 14 s on 16 vCPUs (Intel Xeon).", "Together these used 34 vCPU-minutes."]}}